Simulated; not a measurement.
{"formula": "Tl2NbO3F", "space_group": "I4mm", "property": "orbital make-up of the electronic states", "method": {"name": "r²SCAN+rVV10, with Löwdin's projections of the states", "program": "our DFT code", "known_error": "In our tests on 61 crystals, our DFT code and VASP agreed within 0.05 eV on a centre and 1 point on a share nine times in ten, but another choice of orbitals often changes a share by 10 to 60% of itself, and typically moves a centre by 0.1 eV, or by 0.3 for an early metal's d and 0.7 for a metal's p."}, "notes": ["Our DFT code projects the states on free atoms' orbitals, made orthogonal by Löwdin's method, and our own script averages over energy, so counts and shares are approximate.", "A shell's centre is the mean energy of the middle 80% of its filled states, over all its element's atoms, and its marks are the means around their 10% and 90% points. Its count includes its share of the bonds, so a formally empty shell has one too.", "What a shell has below the lowest energy that is counted, as in the 2s bands of N, O and F, is left out, so its count can be short.", "Energies are from the valence-band top, and states are counted down to −12 eV, or −17 for Tl 6s. A shell may have gaps between its marks, so its centre is a mean and needn't be a level. Weight in a distant band can pull a mark far out, and the centre too.", "The shares of the highest filled and the lowest empty state are means over any states that are degenerate with them. Those within 0.3 eV can differ, since a flatter band nearby can outweigh that state.", "The rest of the states lies in shells that aren't named, such as most elements' outer s, or in no orbital, as between the atoms. Most metals' empty p shells aren't projected on, so their neighbours' counts and shares take in part of that weight.", "These states are calculated without spin–orbit coupling, which would split Tl 6p.", "The remaining notes are on the crystal's structure and ground state.", "The gap in r²SCAN+rVV10 is typically 20 to 30% too narrow, by our tests."], "values": {"filled_shells": {"Tl 6s": {"electrons_per_atom": 1.8, "centre_eV": -2.87, "lower_mark_eV": -5.5, "upper_mark_eV": -0.6}, "Tl 6p": {"electrons_per_atom": 0.6, "centre_eV": -3.37, "lower_mark_eV": -5.4, "upper_mark_eV": -1.1}, "Nb 4d": {"electrons_per_atom": 2.5, "centre_eV": -3.96, "lower_mark_eV": -5.5, "upper_mark_eV": -1.9}, "O 2p": {"electrons_per_atom": 4.8, "centre_eV": -2.41, "lower_mark_eV": -4.9, "upper_mark_eV": -0.7}, "F 2p": {"electrons_per_atom": 5.6, "centre_eV": -3.49, "lower_mark_eV": -5.1, "upper_mark_eV": -1.6}}, "shares_within_0.3_eV_of_the_valence_band_top_percent": {"O 2p": 69, "Tl 6s": 23, "F 2p": 3, "Tl 6p": 3, "Nb 4d": 1, "the rest": 1}, "shares_within_0.3_eV_of_the_conduction_band_bottom_percent": {"Nb 4d": 95, "O 2p": 4, "the rest": 1}, "shares_of_the_highest_filled_state_percent": {"O 2p": 56, "Tl 6s": 35, "F 2p": 4, "Tl 6p": 3, "Nb 4d": 1, "the rest": 1}, "shares_of_the_lowest_empty_state_percent": {"Nb 4d": 100}}, "structure": {"cell": {"a": 3.941, "c": 14.914}, "sites": [["Tl", "2a", 0, 0, 0], ["Tl", "2a", 0, 0, 0.3163], ["Nb", "2a", 0, 0, 0.6557], ["O", "2a", 0, 0, 0.7775], ["O", "4b", 0, 0.5, 0.1378], ["F", "2a", 0, 0, 0.5071]], "relaxed_in": "r²SCAN+rVV10", "starting_structure": "a calculated one, made by putting other elements into a structure from the Materials Project or the Crystallography Open Database and relaxing it with the learned potential PET-OMat"}, "ground_state": {"method": "r²SCAN+rVV10", "program": "our DFT code", "energy_above_hull_meV_per_atom": 0, "magnetic_order": "none"}, "run_times": {"this_property": ["Our DFT code, r²SCAN+rVV10 single point with density of states (7 atoms, 7×7×7 k-mesh, 15×15×15 k-mesh for the density of states): 14 s on 16 vCPUs (AMD EPYC)."]}}